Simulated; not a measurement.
{"series": "On α-AlF₃(01-12) with one added AlF₃ unit, one Al atom takes one acac after another", "what_changes": "their number", "about": "These values are gathered from the members' own records, and the series may have further members that aren't given here. A pair of members is compared in the methods that have both. The methods disagree on it if two put it in opposite orders, each by more than any stated margin, and it's otherwise too close to tell if one is within that margin. Signs are counted likewise. A percentage is null where the mean size is within the margin. Agreement between methods doesn't show that they're right.", "quantities": [{"quantity": "the energy to take up the last ligand from its acid, in eV", "methods_and_checks": ["A model of a step in thermal atomic layer etching. Materials and reagents are varied systematically, so this pair needn't be a known or workable etch. Each value is the energy of its equation's right side less the left, so a large positive one is a very unfavourable step. What isn't in square brackets is a gas. Each gas is the one written molecule, though some would condense or form dimers, as those of Al and Ga do strongly. Plane-wave PAW DFT, with no zero-point terms. Learned potentials proposed the structures, r²SCAN+rVV10 converged them, and any other method is a single point on those. RPBE has no dispersion term, so can put a state that dispersion binds, as it does a large adsorbed molecule, far too high. This sort missed our check against the temperatures at which chlorosilanes and TiCl₄ begin to etch fluoride powders, which tests only an order. Over 17 cases, the energy of an atom's whole removal from one flat face in r²SCAN+rVV10 put 28 of 38 like pairs (74%) in the measured order, where the mark was 75% and chance gives 50%. Those cases rest on seven slabs, and no other ligand or sort of surface was tested. With two or more ligands on the atom, one search alone can miss a far lower form. "], "members": [{"member": "1", "note": "[surface] + Hacac → [Al with 1 acac] + HF. acac is acetylacetonate. By a learned potential, the surface with 1 acac on its Al atom and 1 F fewer is metastable by about 0.3 eV.", "r²SCAN+rVV10": -0.8, "HSE06-D3(BJ)": -0.67, "rev-vdW-DF2": -0.63, "ωB97M-V": -0.93}, {"member": "2", "note": "[Al with 1 acac] + Hacac → [Al with 2 acac] + HF. acac is acetylacetonate. By a learned potential, the surface with 2 acac on its Al atom and 2 F fewer is metastable by about 0.3 eV.", "r²SCAN+rVV10": -0.58, "HSE06-D3(BJ)": -0.76, "rev-vdW-DF2": -0.59, "RPBE": -0.62, "ωB97M-V": -0.64}, {"member": "3", "note": "[Al with 2 acac] + Hacac → [Al with 3 acac] + HF. With 3 acac, the Al atom has moved 2.0 Å from its site. acac is acetylacetonate. By a learned potential, the surface with 3 acac on its Al atom and 3 F fewer is metastable by about 0.8 eV.", "r²SCAN+rVV10": -0.24, "HSE06-D3(BJ)": -0.16, "rev-vdW-DF2": -0.04, "RPBE": 1.44, "ωB97M-V": -0.43}]}, {"quantity": "the energy for the atom to leave with its ligands, in eV", "methods_and_checks": ["A model of a step in thermal atomic layer etching. Materials and reagents are varied systematically, so this pair needn't be a known or workable etch. Each value is the energy of its equation's right side less the left, so a large positive one is a very unfavourable step. What isn't in square brackets is a gas. Each gas is the one written molecule, though some would condense or form dimers, as those of Al and Ga do strongly. Plane-wave PAW DFT, with no zero-point terms. Learned potentials proposed the structures, r²SCAN+rVV10 converged them, and any other method is a single point on those. RPBE has no dispersion term, so can put a state that dispersion binds, as it does a large adsorbed molecule, far too high. This sort missed our check against the temperatures at which chlorosilanes and TiCl₄ begin to etch fluoride powders, which tests only an order. Over 17 cases, the energy of an atom's whole removal from one flat face in r²SCAN+rVV10 put 28 of 38 like pairs (74%) in the measured order, where the mark was 75% and chance gives 50%. Those cases rest on seven slabs, and no other ligand or sort of surface was tested. With two or more ligands on the atom, one search alone can miss a far lower form. "], "members": [{"member": "1", "note": "[Al with 1 acac] → [vacancy] + AlF₂(acac). By a learned potential, the surface with 1 acac on its Al atom and 1 F fewer is metastable by about 0.3 eV.", "r²SCAN+rVV10": 3.11, "HSE06-D3(BJ)": 2.67, "rev-vdW-DF2": 2.44, "RPBE": 0.41, "ωB97M-V": 3.03}, {"member": "2", "note": "[Al with 2 acac] → [vacancy] + AlF(acac)₂. By a learned potential, the surface with 2 acac on its Al atom and 2 F fewer is metastable by about 0.3 eV.", "r²SCAN+rVV10": 3.78, "HSE06-D3(BJ)": 3.52, "rev-vdW-DF2": 3.2, "RPBE": 1.4, "ωB97M-V": 3.71}, {"member": "3", "note": "[Al with 3 acac] → [vacancy] + Al(acac)₃. With 3 acac, the Al atom has moved 2.0 Å from its site. By a learned potential, the surface with 3 acac on its Al atom and 3 F fewer is metastable by about 0.8 eV.", "r²SCAN+rVV10": 3.91, "HSE06-D3(BJ)": 3.61, "rev-vdW-DF2": 3.21, "RPBE": 0.27, "ωB97M-V": 3.98}], "agreement": {"margin": 0.03, "all methods but RPBE": {"on_each_member's_sign": {"agree": 3, "disagree": 0}, "on_each_pair's_order": {"agree": 2, "disagree": 0, "too_close_to_tell": 1}}, "all methods": {"on_each_member's_sign": {"agree": 3, "disagree": 0}, "on_each_pair's_order": {"agree": 1, "disagree": 2}}, "HSE06-D3(BJ) against r²SCAN+rVV10": {"on_each_member's_sign": {"agree": 3, "disagree": 0}, "on_each_pair's_order": {"agree": 3, "disagree": 0}, "mean_difference": -0.333, "mean_absolute_difference_as_percent_of_the_mean_size": 9.3, "mean_absolute_difference_in_changes_between_members_as_percent_of_their_mean_size": 22.5}, "rev-vdW-DF2 against r²SCAN+rVV10": {"on_each_member's_sign": {"agree": 3, "disagree": 0}, "on_each_pair's_order": {"agree": 2, "disagree": 0, "too_close_to_tell": 1}, "mean_difference": -0.65, "mean_absolute_difference_as_percent_of_the_mean_size": 18.1, "mean_absolute_difference_in_changes_between_members_as_percent_of_their_mean_size": 15.0}, "ωB97M-V against r²SCAN+rVV10": {"on_each_member's_sign": {"agree": 3, "disagree": 0}, "on_each_pair's_order": {"agree": 3, "disagree": 0}, "mean_difference": -0.0267, "mean_absolute_difference_as_percent_of_the_mean_size": 2.0, "mean_absolute_difference_in_changes_between_members_as_percent_of_their_mean_size": 18.7}, "RPBE against r²SCAN+rVV10": {"on_each_member's_sign": {"agree": 3, "disagree": 0}, "on_each_pair's_order": {"agree": 1, "disagree": 2}, "mean_difference": -2.91, "mean_absolute_difference_as_percent_of_the_mean_size": 80.7, "mean_absolute_difference_in_changes_between_members_as_percent_of_their_mean_size": 157.5}}}, {"quantity": "the energy of the whole removal from this site, in eV", "methods_and_checks": ["A model of a step in thermal atomic layer etching. Materials and reagents are varied systematically, so this pair needn't be a known or workable etch. Each value is the energy of its equation's right side less the left, so a large positive one is a very unfavourable step. What isn't in square brackets is a gas. Each gas is the one written molecule, though some would condense or form dimers, as those of Al and Ga do strongly. Plane-wave PAW DFT, with no zero-point terms. Learned potentials proposed the structures, r²SCAN+rVV10 converged them, and any other method is a single point on those. RPBE has no dispersion term, so can put a state that dispersion binds, as it does a large adsorbed molecule, far too high. This sort missed our check against the temperatures at which chlorosilanes and TiCl₄ begin to etch fluoride powders, which tests only an order. Over 17 cases, the energy of an atom's whole removal from one flat face in r²SCAN+rVV10 put 28 of 38 like pairs (74%) in the measured order, where the mark was 75% and chance gives 50%. Those cases rest on seven slabs, and no other ligand or sort of surface was tested. With two or more ligands on the atom, one search alone can miss a far lower form. "], "members": [{"member": "1", "note": "[surface] + Hacac → [vacancy] + AlF₂(acac) + HF.", "r²SCAN+rVV10": 2.32, "HSE06-D3(BJ)": 2.0, "rev-vdW-DF2": 1.81, "RPBE": 0.93, "ωB97M-V": 2.1}, {"member": "2", "note": "[surface] + 2 Hacac → [vacancy] + AlF(acac)₂ + 2 HF.", "r²SCAN+rVV10": 2.4, "HSE06-D3(BJ)": 2.09, "rev-vdW-DF2": 1.99, "RPBE": 1.3, "ωB97M-V": 2.14}, {"member": "3", "note": "[surface] + 3 Hacac → [vacancy] + Al(acac)₃ + 3 HF.", "r²SCAN+rVV10": 2.3, "HSE06-D3(BJ)": 2.02, "rev-vdW-DF2": 1.95, "RPBE": 1.61, "ωB97M-V": 1.98}], "agreement": {"margin": 0.03, "all methods but RPBE": {"on_each_member's_sign": {"agree": 3, "disagree": 0}, "on_each_pair's_order": {"agree": 2, "disagree": 1}}, "all methods": {"on_each_member's_sign": {"agree": 3, "disagree": 0}, "on_each_pair's_order": {"agree": 1, "disagree": 2}}, "HSE06-D3(BJ) against r²SCAN+rVV10": {"on_each_member's_sign": {"agree": 3, "disagree": 0}, "on_each_pair's_order": {"agree": 2, "disagree": 0, "too_close_to_tell": 1}, "mean_difference": -0.303, "mean_absolute_difference_as_percent_of_the_mean_size": 13.0, "mean_absolute_difference_in_changes_between_members_as_percent_of_their_mean_size": 40.0}, "rev-vdW-DF2 against r²SCAN+rVV10": {"on_each_member's_sign": {"agree": 3, "disagree": 0}, "on_each_pair's_order": {"agree": 2, "disagree": 0, "too_close_to_tell": 1}, "mean_difference": -0.423, "mean_absolute_difference_as_percent_of_the_mean_size": 18.1, "mean_absolute_difference_in_changes_between_members_as_percent_of_their_mean_size": 160.0}, "ωB97M-V against r²SCAN+rVV10": {"on_each_member's_sign": {"agree": 3, "disagree": 0}, "on_each_pair's_order": {"agree": 2, "disagree": 0, "too_close_to_tell": 1}, "mean_difference": -0.267, "mean_absolute_difference_as_percent_of_the_mean_size": 11.4, "mean_absolute_difference_in_changes_between_members_as_percent_of_their_mean_size": 100.0}, "RPBE against r²SCAN+rVV10": {"on_each_member's_sign": {"agree": 3, "disagree": 0}, "on_each_pair's_order": {"agree": 1, "disagree": 1, "too_close_to_tell": 1}, "mean_difference": -1.06, "mean_absolute_difference_as_percent_of_the_mean_size": 45.3, "mean_absolute_difference_in_changes_between_members_as_percent_of_their_mean_size": 700.0}}}, {"quantity": "the energy of the whole removal from the bulk crystal, in eV", "methods_and_checks": ["A model of a step in thermal atomic layer etching. Materials and reagents are varied systematically, so this pair needn't be a known or workable etch. Each value is the energy of its equation's right side less the left, so a large positive one is a very unfavourable step. What isn't in square brackets is a gas. Each gas is the one written molecule, though some would condense or form dimers, as those of Al and Ga do strongly. Plane-wave PAW DFT, with no zero-point terms. Learned potentials proposed the structures, r²SCAN+rVV10 converged them, and any other method is a single point on those. RPBE has no dispersion term, so can put a state that dispersion binds, as it does a large adsorbed molecule, far too high. This sort missed our check against the temperatures at which chlorosilanes and TiCl₄ begin to etch fluoride powders, which tests only an order. Over 17 cases, the energy of an atom's whole removal from one flat face in r²SCAN+rVV10 put 28 of 38 like pairs (74%) in the measured order, where the mark was 75% and chance gives 50%. Those cases rest on seven slabs, and no other ligand or sort of surface was tested. With two or more ligands on the atom, one search alone can miss a far lower form. "], "members": [{"member": "1", "note": "[Al's share of the crystal] + Hacac → AlF₂(acac) + HF.", "r²SCAN+rVV10": 2.24, "HSE06-D3(BJ)": 1.94, "rev-vdW-DF2": 1.79, "RPBE": 0.92, "ωB97M-V": 2.04}, {"member": "2", "note": "[Al's share of the crystal] + 2 Hacac → AlF(acac)₂ + 2 HF.", "r²SCAN+rVV10": 2.32, "HSE06-D3(BJ)": 2.04, "rev-vdW-DF2": 1.96, "RPBE": 1.3, "ωB97M-V": 2.07}, {"member": "3", "note": "[Al's share of the crystal] + 3 Hacac → Al(acac)₃ + 3 HF.", "r²SCAN+rVV10": 2.22, "HSE06-D3(BJ)": 1.96, "rev-vdW-DF2": 1.93, "RPBE": 1.61, "ωB97M-V": 1.91}], "agreement": {"margin": 0.03, "all methods but RPBE": {"on_each_member's_sign": {"agree": 3, "disagree": 0}, "on_each_pair's_order": {"agree": 0, "disagree": 1, "too_close_to_tell": 2}}, "all methods": {"on_each_member's_sign": {"agree": 3, "disagree": 0}, "on_each_pair's_order": {"agree": 0, "disagree": 2, "too_close_to_tell": 1}}, "HSE06-D3(BJ) against r²SCAN+rVV10": {"on_each_member's_sign": {"agree": 3, "disagree": 0}, "on_each_pair's_order": {"agree": 2, "disagree": 0, "too_close_to_tell": 1}, "mean_difference": -0.28, "mean_absolute_difference_as_percent_of_the_mean_size": 12.4, "mean_absolute_difference_in_changes_between_members_as_percent_of_their_mean_size": 40.0}, "rev-vdW-DF2 against r²SCAN+rVV10": {"on_each_member's_sign": {"agree": 3, "disagree": 0}, "on_each_pair's_order": {"agree": 1, "disagree": 0, "too_close_to_tell": 2}, "mean_difference": -0.367, "mean_absolute_difference_as_percent_of_the_mean_size": 16.2, "mean_absolute_difference_in_changes_between_members_as_percent_of_their_mean_size": 160.0}, "ωB97M-V against r²SCAN+rVV10": {"on_each_member's_sign": {"agree": 3, "disagree": 0}, "on_each_pair's_order": {"agree": 1, "disagree": 0, "too_close_to_tell": 2}, "mean_difference": -0.253, "mean_absolute_difference_as_percent_of_the_mean_size": 11.2, "mean_absolute_difference_in_changes_between_members_as_percent_of_their_mean_size": 110.0}, "RPBE against r²SCAN+rVV10": {"on_each_member's_sign": {"agree": 3, "disagree": 0}, "on_each_pair's_order": {"agree": 1, "disagree": 1, "too_close_to_tell": 1}, "mean_difference": -0.983, "mean_absolute_difference_as_percent_of_the_mean_size": 43.5, "mean_absolute_difference_in_changes_between_members_as_percent_of_their_mean_size": 710.0}}}, {"quantity": "the energy to take up the last ligand from another reagent, in eV", "methods_and_checks": ["A model of a step in thermal atomic layer etching. Materials and reagents are varied systematically, so this pair needn't be a known or workable etch. Each value is the energy of its equation's right side less the left, so a large positive one is a very unfavourable step. What isn't in square brackets is a gas. Each gas is the one written molecule, though some would condense or form dimers, as those of Al and Ga do strongly. Plane-wave PAW DFT, with no zero-point terms. Learned potentials proposed the structures, r²SCAN+rVV10 converged them, and any other method is a single point on those. RPBE has no dispersion term, so can put a state that dispersion binds, as it does a large adsorbed molecule, far too high. This sort missed our check against the temperatures at which chlorosilanes and TiCl₄ begin to etch fluoride powders, which tests only an order. Over 17 cases, the energy of an atom's whole removal from one flat face in r²SCAN+rVV10 put 28 of 38 like pairs (74%) in the measured order, where the mark was 75% and chance gives 50%. Those cases rest on seven slabs, and no other ligand or sort of surface was tested. With two or more ligands on the atom, one search alone can miss a far lower form. "], "members": [{"member": "1", "note": "[surface] + Sn(acac)₂ → [Al with 1 acac] + SnF(acac). By a learned potential, the surface with 1 acac on its Al atom and 1 F fewer is metastable by about 0.3 eV.", "r²SCAN+rVV10": -1.03, "HSE06-D3(BJ)": -0.9, "rev-vdW-DF2": -0.89, "RPBE": -0.05, "ωB97M-V": -1.08}, {"member": "2", "note": "[Al with 1 acac] + Sn(acac)₂ → [Al with 2 acac] + SnF(acac). By a learned potential, the surface with 2 acac on its Al atom and 2 F fewer is metastable by about 0.3 eV.", "r²SCAN+rVV10": -0.8, "HSE06-D3(BJ)": -0.99, "rev-vdW-DF2": -0.85, "RPBE": -1.19, "ωB97M-V": -0.79}, {"member": "3", "note": "[Al with 2 acac] + Sn(acac)₂ → [Al with 3 acac] + SnF(acac). With 3 acac, the Al atom has moved 2.0 Å from its site. By a learned potential, the surface with 3 acac on its Al atom and 3 F fewer is metastable by about 0.8 eV.", "r²SCAN+rVV10": -0.47, "HSE06-D3(BJ)": -0.39, "rev-vdW-DF2": -0.3, "RPBE": 0.87, "ωB97M-V": -0.58}], "agreement": {"margin": 0.03, "all methods but RPBE": {"on_each_member's_sign": {"agree": 3, "disagree": 0}, "on_each_pair's_order": {"agree": 2, "disagree": 1}}, "all methods": {"on_each_member's_sign": {"agree": 2, "disagree": 1}, "on_each_pair's_order": {"agree": 2, "disagree": 1}}, "HSE06-D3(BJ) against r²SCAN+rVV10": {"on_each_member's_sign": {"agree": 3, "disagree": 0}, "on_each_pair's_order": {"agree": 2, "disagree": 1}, "mean_difference": 0.00667, "mean_absolute_difference_as_percent_of_the_mean_size": 17.4, "mean_absolute_difference_in_changes_between_members_as_percent_of_their_mean_size": 57.1}, "rev-vdW-DF2 against r²SCAN+rVV10": {"on_each_member's_sign": {"agree": 3, "disagree": 0}, "on_each_pair's_order": {"agree": 3, "disagree": 0}, "mean_difference": 0.0867, "mean_absolute_difference_as_percent_of_the_mean_size": 15.7, "mean_absolute_difference_in_changes_between_members_as_percent_of_their_mean_size": 39.3}, "ωB97M-V against r²SCAN+rVV10": {"on_each_member's_sign": {"agree": 3, "disagree": 0}, "on_each_pair's_order": {"agree": 3, "disagree": 0}, "mean_difference": -0.05, "mean_absolute_difference_as_percent_of_the_mean_size": 7.4, "mean_absolute_difference_in_changes_between_members_as_percent_of_their_mean_size": 21.4}, "RPBE against r²SCAN+rVV10": {"on_each_member's_sign": {"agree": 2, "disagree": 1}, "on_each_pair's_order": {"agree": 2, "disagree": 1}, "mean_difference": 0.643, "mean_absolute_difference_as_percent_of_the_mean_size": 117.8, "mean_absolute_difference_in_changes_between_members_as_percent_of_their_mean_size": 308.9}}}, {"quantity": "the energy of the whole removal from this site by that reagent, in eV", "methods_and_checks": ["A model of a step in thermal atomic layer etching. Materials and reagents are varied systematically, so this pair needn't be a known or workable etch. Each value is the energy of its equation's right side less the left, so a large positive one is a very unfavourable step. What isn't in square brackets is a gas. Each gas is the one written molecule, though some would condense or form dimers, as those of Al and Ga do strongly. Plane-wave PAW DFT, with no zero-point terms. Learned potentials proposed the structures, r²SCAN+rVV10 converged them, and any other method is a single point on those. RPBE has no dispersion term, so can put a state that dispersion binds, as it does a large adsorbed molecule, far too high. This sort missed our check against the temperatures at which chlorosilanes and TiCl₄ begin to etch fluoride powders, which tests only an order. Over 17 cases, the energy of an atom's whole removal from one flat face in r²SCAN+rVV10 put 28 of 38 like pairs (74%) in the measured order, where the mark was 75% and chance gives 50%. Those cases rest on seven slabs, and no other ligand or sort of surface was tested. With two or more ligands on the atom, one search alone can miss a far lower form. "], "members": [{"member": "1", "note": "[surface] + Sn(acac)₂ → [vacancy] + AlF₂(acac) + SnF(acac).", "r²SCAN+rVV10": 2.09, "HSE06-D3(BJ)": 1.77, "rev-vdW-DF2": 1.55, "RPBE": 0.36, "ωB97M-V": 1.96}, {"member": "2", "note": "[surface] + 2 Sn(acac)₂ → [vacancy] + AlF(acac)₂ + 2 SnF(acac).", "r²SCAN+rVV10": 1.95, "HSE06-D3(BJ)": 1.64, "rev-vdW-DF2": 1.46, "RPBE": 0.17, "ωB97M-V": 1.84}, {"member": "3", "note": "[surface] + 3 Sn(acac)₂ → [vacancy] + Al(acac)₃ + 3 SnF(acac).", "r²SCAN+rVV10": 1.61, "HSE06-D3(BJ)": 1.33, "rev-vdW-DF2": 1.16, "RPBE": -0.09, "ωB97M-V": 1.53}], "agreement": {"margin": 0.03, "all methods but RPBE": {"on_each_member's_sign": {"agree": 3, "disagree": 0}, "on_each_pair's_order": {"agree": 3, "disagree": 0}}, "all methods": {"on_each_member's_sign": {"agree": 2, "disagree": 1}, "on_each_pair's_order": {"agree": 3, "disagree": 0}}, "HSE06-D3(BJ) against r²SCAN+rVV10": {"on_each_member's_sign": {"agree": 3, "disagree": 0}, "on_each_pair's_order": {"agree": 3, "disagree": 0}, "mean_difference": -0.303, "mean_absolute_difference_as_percent_of_the_mean_size": 16.1, "mean_absolute_difference_in_changes_between_members_as_percent_of_their_mean_size": 8.3}, "rev-vdW-DF2 against r²SCAN+rVV10": {"on_each_member's_sign": {"agree": 3, "disagree": 0}, "on_each_pair's_order": {"agree": 3, "disagree": 0}, "mean_difference": -0.493, "mean_absolute_difference_as_percent_of_the_mean_size": 26.2, "mean_absolute_difference_in_changes_between_members_as_percent_of_their_mean_size": 18.7}, "ωB97M-V against r²SCAN+rVV10": {"on_each_member's_sign": {"agree": 3, "disagree": 0}, "on_each_pair's_order": {"agree": 3, "disagree": 0}, "mean_difference": -0.107, "mean_absolute_difference_as_percent_of_the_mean_size": 5.7, "mean_absolute_difference_in_changes_between_members_as_percent_of_their_mean_size": 10.4}, "RPBE against r²SCAN+rVV10": {"on_each_member's_sign": {"agree": 2, "disagree": 1}, "on_each_pair's_order": {"agree": 3, "disagree": 0}, "mean_difference": -1.74, "mean_absolute_difference_as_percent_of_the_mean_size": 92.2, "mean_absolute_difference_in_changes_between_members_as_percent_of_their_mean_size": 16.7}}}]}